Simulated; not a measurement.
{"formula": "AgBi2InS5", "space_group": "Cmc2_1", "property": "refractive index and optical absorption", "method": {"name": "r²SCAN by independent particles, moved to HSE06's gap, without excitons, local fields, phonons or spin–orbit coupling", "program": "dft", "known_error": "In our tests on 54 crystals with direct gaps over 1.2 eV, it missed the refractive index measured below the gap by 3% on average, while Abbe numbers were about a quarter too high, and absorption near the edge was often only half the measured."}, "notes": ["If p, d or f levels of Bi form a band edge, spin–orbit coupling mixes them, which can brighten a weak or forbidden transition, though not one that parity forbids, and can shrink the spread between polarisations.", "The onsets share the error of HSE06's gap. In our tests on 56 compounds of Tl, Pb or Bi, HSE06 without spin–orbit coupling missed the measured gap by 0.5 eV on average, and was usually too wide.", "Coordinates of k are in the reciprocal axes of the conventional cell.", "The remaining notes are on the crystal's structure and ground state.", "r²SCAN puts Cu's and Ag's filled d levels too high, so such a compound's gap is typically 0.6 to 1.1 eV too narrow, and can close.", "With spin–orbit coupling a gap in r²SCAN is usually too narrow, so it needn't be nearer the real one than the gap without."], "caution": "Some of these results are doubtful; see the notes after them.", "structure": {"cell": {"a": 3.923, "b": 17.691, "c": 12.714}, "sites": [["Ag", "4a", 0, 0.0124, 0], ["Bi", "4a", 0, 0.347, 0.2778], ["Bi", "4a", 0, 0.4047, 0.7338], ["In", "4a", 0, 0.2937, 0.9828], ["S", "4a", 0, 0.0033, 0.6972], ["S", "4a", 0, 0.1453, 0.924], ["S", "4a", 0, 0.2064, 0.329], ["S", "4a", 0, 0.2192, 0.6136], ["S", "4a", 0, 0.4347, 0.9328]], "relaxed_in": "r²SCAN", "starting_structure": "a calculated one from the Alexandria database"}, "values": {"refractive_index_at_long_wavelengths": 2.96, "electronic_permittivity": 8.75, "refractive_index_at_589_nm": 3.34, "refractive_index_at_589_nm_by_polarisation": {"along a": 3.43, "along b": 3.37, "along c": 3.24}, "birefringence_at_long_wavelengths": 0.149, "birefringence_at_589_nm": 0.191, "abbe_number": null, "onset_of_direct_absorption_at_1_per_μm_eV": 2.4, "onset_above_band_gap_eV": 0.54, "onset_of_direct_absorption_at_10_per_μm_eV": 2.86, "direct_absorption_at_589_nm_per_μm": 0.28, "efficiency_of_an_ideal_solar_cell_0.5_μm_thick_by_direct_absorption_percent": 12.7}, "ground_state": {"method": "r²SCAN", "program": "dft", "energy_above_hull_meV_per_atom": 46, "magnetic_order": "none"}, "notes_on_the_results": {"notes": ["Every transition is moved up by 0.55 eV, which makes the least direct gap 1.90 eV, as in HSE06. The band gap in HSE06 is 1.86 eV, and without phonons nothing is absorbed between the two.", "The transition across r²SCAN's least direct gap, at a point near k = (0, 0.33, 0), is weak: its Kane energy 2|p|²/m is 0.01 eV, as a mean over polarisations (0.04 along a, 0.00 along b and 0.00 along c). The first transition at that point whose mean Kane energy is 1 eV or more lies 1.30 eV higher.", "Direct absorption that is under 1 per μm, but can still matter in a thick piece, begins at the least direct gap of 1.90 eV.", "Some polarisation reaches 1 per μm at 2.36 eV, and at 2.50 eV all of them do, a spread of 0.14 eV. By axis, it is first reached at 2.36 eV along a, 2.49 eV along b and 2.50 eV along c.", "Up to 9 eV, the mean ε₂, smoothed by 0.1 eV, has a peak of 16 at 4.0 eV.", "Light of 589 nm lies above the direct gap, so the index there is the real part of a complex one, which we haven't tested and which can change fast with the wavelength. The mean index rises by 0.4517 from 656 to 486 nm, for an Abbe number of 5.2, which doesn't count, since the crystal absorbs at or near those wavelengths.", "Sunlight (AM1.5G) offers 17.9 mA/cm² above the band gap of 1.86 eV, of which a film 500 nm thick on a mirror, with no reflection at its front, absorbs 8.9. With only the radiative loss of a perfect absorber with that gap, a film's efficiency would be 12.7%.", "Spin–orbit coupling, which is left out, narrows the least direct gap by 0.34 eV, and may move the onsets by as much. The absorption at 589 nm could then be much stronger. A solar cell's efficiency could be far from this one."]}, "run_times": {"this_property": ["HSE06 single point with band energies (18 atoms, 60 k-points, bands at 6 k-points): 37 s on 32 vCPUs (AMD EPYC).", "r²SCAN single point with independent-particle optics (18 atoms, 81 k-points, 173 bands, k·p interpolation between the k-points): 1.8 min on 4 vCPUs (AMD EPYC).", "r²SCAN single point with independent-particle optics (18 atoms, 81 k-points, 1 k-point for the optics, 27 empty bands): 44 s on 4 vCPUs (AMD EPYC).", "Together these used 30 vCPU-minutes."]}}